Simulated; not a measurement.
{"formula": "Ba4Pt2Zn3", "space_group": "C2/m", "property": "orbital make-up of the electronic states", "method": {"name": "r²SCAN, with Löwdin's projections of the states", "program": "our DFT code", "known_error": "In our tests on 61 crystals, our DFT code and VASP agreed within 0.05 eV on a centre and 1 point on a share nine times in ten, but another choice of orbitals often changes a share by 10 to 60% of itself, and typically moves a centre by 0.1 eV, or by 0.3 for an early metal's d and 0.7 for a metal's p."}, "notes": ["Our DFT code projects the states on free atoms' orbitals, made orthogonal by Löwdin's method, and our own script averages over energy, so counts and shares are approximate.", "The values leave out spin–orbit coupling."], "caution": "The crystal's structure or ground state is in some doubt; see the notes after the results.", "values": {"filled_shells": null, "shares_at_the_fermi_level_percent": null}, "structure": {"cell": {"a": 17.005, "b": 4.251, "c": 7.977, "beta": 109.62}, "sites": [["Ba", "4i", 0.2338, 0, 0.1928], ["Ba", "4i", 0.4272, 0, 0.625], ["Pt", "4i", 0.4075, 0, 0.0394], ["Zn", "2a", 0, 0, 0], ["Zn", "4i", 0.0931, 0, 0.7764]], "relaxed_in": "r²SCAN", "starting_structure": "a calculated one from the Alexandria database"}, "ground_state": {"method": "r²SCAN", "program": "our DFT code", "energy_above_hull_meV_per_atom": 83, "magnetic_order": "ferromagnetic", "kind_of_order_is_decided_in_this_method": false}, "notes_on_the_results": {"notes": ["A run for this analysis departs from the ground state's: a moment differs by 0.71 μB. So one of the two isn't converged, or they are in different states. For that reason its figures, which follow, don't count as the crystal's values. Filled states per atom, of the shells that this analysis covers, with their centre, and in brackets their mean energies around the 10% and the 90% mark: Ba 5p, 6.0 electrons at −14.24 eV (−14.65 to −13.92); Pt 5d, 9.4 electrons at −3.06 eV (−4.23 to −2.18); Zn 3d, 10.0 electrons at −7.32 eV (−7.62 to −7.10). Energies are from the Fermi level, and states are counted down to −12 eV, or −17 for Ba 5p and Zn 3d. A shell may have gaps between its marks, and a little weight in a distant band can pull either one far out.", "A run for this analysis departs from the ground state's: a moment differs by 0.71 μB. So one of the two isn't converged, or they are in different states. For that reason its figures, which follow, don't count as the crystal's values. States at the Fermi level, per eV and per atom of each element: Ba 5d 1.024, Pt 5d 0.170 and Zn 3d 0.007. So the states there are 61% Ba 5d, 5% Pt 5d and 33% in other orbitals. The d shell of Ba is wide enough to take in part of its neighbours' states, so its share can be too high. All the states, of both spins, per eV and atom: 0.740 at the Fermi level. Below it they average 0.691 over 0.3 eV and 0.473 over 1.5 eV, and above it 0.807 and 0.821. Within 1.5 eV of the Fermi level, and averaged over about 0.1 eV, that density is highest (0.99) at +1.20 eV. It is lowest (0.23) at the lower end of that range.", "The remaining notes are on the crystal's structure and ground state.", "The magnetic order is undecided, since the lowest states are too close to rank with confidence. DFT often gives a metal weak moments that the real one lacks, so this one's may not be real."]}, "run_times": {"this_property": ["Our DFT code, r²SCAN single point with density of states, 8 runs (9 atoms, 2,304-point k-mesh for the density of states, spin-polarised): from 3.0 min (405 k-points) to 13 min (1,183 k-points) on 16 vCPUs, summing to 67 min.", "Of these, the runs added for the analysis of the shells (methods run: r²SCAN) used 10 vCPU-hours.", "Of these, the runs added for the analysis of the Fermi level (methods run: r²SCAN) used 7.6 vCPU-hours.", "A calculation may also rest on runs that weren't added for it."]}}